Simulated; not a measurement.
{"what": "Modifying a surface, as before an etch: added O, on bare 4H-SiC(11-20)", "coverage": "8 O atoms in the cell, which is 7.5 per nm², or 4 for each (1×1) cell of the unreconstructed face", "series": "The coverage changes, through 1, 4, 8, 16, 24 and 32 in the cell.", "method": "Plane-wave PAW DFT in our DFT code, with a smooth cutoff centred on 570 eV, a Γ-centred 3×3 mesh, a dipole correction, and Gaussian smearing of 0.02 eV, extrapolated to zero. Slabs and gases were relaxed in r²SCAN+rVV10. RPBE, rev-vdW-DF2 and HSE06 are single points on the r²SCAN+rVV10 structures and lattice, and of those only rev-vdW-DF2 has dispersion. The cell keeps the untreated lattice, so a modified layer can be strained. Energies have no zero-point, thermal or spin–orbit terms, and none is a barrier. Each slab's energy had a search for lower electronic states, spin-polarised ones included (a lighter one in HSE06). Each gas is the lowest of a few shapes, in each functional's own lowest spin, which needn't be the measured ground state.", "starting_surface": "C₅₆Si₅₆, over 107.2 Å². The slab was cut from the bulk crystal, with 7 atomic layers and a bare, relaxed back. The lowest 3 are held. The best arrangements from annealing with the learned potential PET-MAD-S were at most 0.01 eV lower in DFT.", "search": "Basin hopping with short anneals, on the learned potentials PET-MAD-XS and PET-MAD-S (1.6), which have no spin, tried 8,547 structures, with the added atoms on the surface, in its bonds and beneath it. From the lowest, 200 more were tried on another learned potential. The lowest structures at a neighbouring coverage (after a further search) and with other added elements were also tried here, first on a learned potential. The structure shown was missed by this coverage's own search, and taken from another calculation of the same atoms. The surface's own atoms could move, but none was added or lost. A structure didn't count if a molecule had come off, if two like added atoms had bonded, if one lay among the held atoms, or if it stood over 6 Å above the starting top. DFT calculated 20 of them and relaxed 7, with PET-MAD-S choosing the optimiser's steps. DFT ranked them without spin, apart from the few that had a search for lower states, and then tried 6 of the others again with spin. The lowest in this cell needn't be the real surface's form, nor one that it can reach.", "known_errors": "This kind's check against measurements passed for structures, and missed for energies and levels. In r²SCAN+rVV10, 25 bond lengths of adatoms on metals, Si and Ge were off by a mean 1.3% (0.03 Å), and the commonest site was right in all 30 layers, though for I on Ni(100) the lowest structure was a rebuilt one, and not the measured overlayer. It overbound H, O, Cl and I on metals by a mean 12% of the bond to the free atom (0.41 eV in 14 cases, against a mark of 8%), and by 28% in the four with a halogen. On those 14, rev-vdW-DF2 erred by 12% and RPBE by 5%. They take the lowest calculated coverage, which can be below the measured one. In r²SCAN+rVV10, eight changes of a work function, ionisation energy or electron affinity were off by a mean 38% (0.51 eV, against a mark of 25%), and 11 of 12 measured signs were right. The largest error was 87% (2.6 eV), for O on diamond, where the search found a rebuilt layer that the real surface needn't have. No binding energy was checked on a semiconductor. Against nine measured enthalpies of reactions among main-group gases, the bare electronic energies were off by a mean 2% (0.16 eV) in r²SCAN+rVV10, 8% in RPBE, 5% in rev-vdW-DF2 and 2% in HSE06. Against four of tungsten's fluorides, which also lack spin–orbit coupling, r²SCAN+rVV10 overbound by a mean 7% (0.9 eV). Removal energies haven't been checked against measurements, and aren't etch rates. They can jump by several eV between coverages, with how well the hole heals. Of about 1,600 whose remaining atoms another calculation also reached, a fifth were over 10% lower with the rest in its lowest known form. RPBE's removal energies can be far below the others'. In one test each on Si, TiN and HfO₂, relaxing the slabs in RPBE at its own volume raised them by 1, 5 and 19% (up to 0.65 eV), which closed under a fifth of that difference. A second search, twice as hard and from another seed, ended over 0.05 eV a cell above or below the first in 3 of 78 plain overlayers, and in 33 of 76 rebuilt layers. Those 33 differed by a median 3% of the mean reaction energy (0.04 eV), and four by over 10%. On the same structures and one k-point, VASP differed from our DFT code by a mean 0.7% in both 173 reaction energies (0.01 eV) and 100 removal energies (0.03 eV). Lower structures can still have been missed. A rebuilt layer's shift of levels depends on the structure that its search ended in, which all the methods share. In 76 such layers a second search moved it by a mean 22% (0.24 eV) in r²SCAN+rVV10, and by up to 2 eV, with a change of sign. It moved 78 plain overlayers' shifts by a mean 4%, and seven of those by 0.05 to 0.5 eV.", "lowest_structure_in_r²SCAN+rVV10": "Back bonds broken in the cell: 14. Added atoms that lie beneath a neighbour: 1. Atoms other than H, N, O, S and halogens that lie over 1.2 Å from the starting places that they best match: 3 C (up to 3.3 Å) and 3 Si (up to 5.5 Å; 2 lifted by over 1.5 Å, and at most 1.8). New bonds among the surface's own atoms: 2 C–Si, 6 C–C and 1 Si–Si.", "reaction_energies_eV (negative is downhill)": [{"reaction": "1/2 O₂(g) → O(surface)", "mean_from_the_starting_surface": {"r²SCAN+rVV10": -4.42, "RPBE": -3.86, "rev-vdW-DF2": -4.28, "HSE06": -4.27}, "methods_on_its_sign": "they agree", "mean_from_4_to_8_in_the_cell": {"r²SCAN+rVV10": -4.75, "RPBE": -3.98, "rev-vdW-DF2": -4.53, "HSE06": -4.63}}, {"reaction": "O(g) → O(surface)", "mean_from_the_starting_surface": {"r²SCAN+rVV10": -7.25, "RPBE": -6.75, "rev-vdW-DF2": -7.36, "HSE06": -6.98}, "methods_on_its_sign": "they agree"}, {"reaction": "H₂O(g) → O(surface) + H₂(g)", "mean_from_the_starting_surface": {"r²SCAN+rVV10": -1.94, "RPBE": -1.5, "rev-vdW-DF2": -1.86, "HSE06": -1.65}, "methods_on_its_sign": "they agree"}], "taking_off_an_atom": {"about": "The energy to take one atom of the surface into the gas, alone or with ligands from within 5 Å. PET-MAD-S ranked up to 12 unlike atoms that have enough within that reach, mostly with only their own and the nearest others, and DFT relaxed what the easiest of those left behind. That had no further search, so each value is an upper bound on its reaction's energy in this cell. A lone atom was taken from a modified site. Bonds and moves are net changes, since a like atom can drop into the hole. Only these products were tried.", "from_this_surface": [{"leaves_as": "Si(g)", "its_unpaired_electrons_in_r²SCAN+rVV10": 2, "energy_eV": {"r²SCAN+rVV10": 9.3, "RPBE": 8.4, "rev-vdW-DF2": 8.98, "HSE06": 9.23}, "methods_on_the_sign": "they agree", "bonds_cut": {"C–Si": 2, "Si–O": 2}, "net_bonds_gained_by_the_rest": {"C–O": 1, "C–Si": -1}, "atoms_tried": 9, "largest_move_of_the_rest_Å": 1.39}, {"leaves_as": "SiO(g)", "its_unpaired_electrons_in_r²SCAN+rVV10": 0, "energy_eV": {"r²SCAN+rVV10": 5.62, "RPBE": 4.3, "rev-vdW-DF2": 5.17, "HSE06": 5.48}, "methods_on_the_sign": "they agree", "bonds_cut": {"C–Si": 2, "Si–O": 2}, "its_ligands": "It had 1 of its 1 ligand already.", "atoms_tried": 12, "largest_move_of_the_rest_Å": 0.59}, {"leaves_as": "CO₂(g)", "its_unpaired_electrons_in_r²SCAN+rVV10": 0, "energy_eV": {"r²SCAN+rVV10": 5.55, "RPBE": 3.43, "rev-vdW-DF2": 4.76, "HSE06": 4.94}, "methods_on_the_sign": "they agree", "bonds_cut": {"C–Si": 2, "C–C": 1, "Si–O": 5}, "net_bonds_gained_by_the_rest": {"Si–Si": 1, "C–Si": 2}, "its_ligands": "It had none of its 2 ligands, and took 2 from other atoms.", "atoms_tried": 11, "largest_move_of_the_rest_Å": 0.65}], "from_the_starting_surface": [{"leaves_as": "Si(g)", "its_unpaired_electrons_in_r²SCAN+rVV10": 2, "energy_eV": {"r²SCAN+rVV10": 7.31, "RPBE": 6.17, "rev-vdW-DF2": 6.78, "HSE06": 7.17}, "methods_on_the_sign": "they agree", "bonds_cut": {"C–Si": 3}, "net_bonds_gained_by_the_rest": {"C–C": 2, "C–Si": -2}, "atoms_tried": 3, "largest_move_of_the_rest_Å": 2.42, "with_the_rest_in_its_lowest_known_form": {"about": "Another calculation reached a lower structure of the remaining atoms, by taking SiS off the surface with added S (1 in the cell). Getting there from this one may take several hops, which weren't calculated.", "energy_eV": {"r²SCAN+rVV10": 7.08, "RPBE": 5.91, "rev-vdW-DF2": 6.54, "HSE06": 6.98}}}]}, "the_modified_layer": {"about": "All in r²SCAN+rVV10, as means over each group. For the surface's own atoms, two numbers are the values before and after the modification. Bonds are judged by distance. A back bond joins two of the starting surface's atoms, other than H and terminal groups, and counts as broken once it's 25% longer or another atom has gone into it. ICOHP (more negative for a stronger covalent bond, and not a bond energy) and the bond order ICOBI come from our DFT code's own, still provisional projection, and compare only between bonds of the same elements. Bader's charges are left out where their basins are in doubt. Löwdin's depend on the projection, and show only trends.", "added_atoms": [{"atoms": "6 O, bonded to 2 Si", "height_over_those_Å": 0.76, "Bader_charge_e": -1.66, "Löwdin_charge_e": -0.77, "O–Si": {"length_Å": 1.651, "range_Å": [1.62, 1.72], "ICOHP_eV": -8.45, "ICOBI": 0.75}}, {"atoms": "1 O, bonded to 3 Si, with at least one of those over 0.6 Å above it", "height_over_those_Å": 0.08, "Bader_charge_e": -1.7, "Löwdin_charge_e": -0.77, "O–Si": {"length_Å": 1.815, "range_Å": [1.65, 2.08], "ICOHP_eV": -6.04, "ICOBI": 0.52}}, {"atoms": "1 O, bonded to 3 Si", "height_over_those_Å": 0.31, "Bader_charge_e": -1.72, "Löwdin_charge_e": -0.73, "O–Si": {"length_Å": 1.81, "range_Å": [1.76, 1.85], "ICOHP_eV": -6.06, "ICOBI": 0.54}}], "lowest_and_highest_added_atom_over_the_starting_top_Å": [-0.44, 2.62], "mean_distance_to_the_nearest_like_added_atom_Å": {"O": 2.51}, "the_surface's_atoms": [{"atoms": "3 Si, bonded to 1 O of the added atoms", "rise_Å": -0.11, "Bader_charge_e": [2.84, 2.76], "change_of_Löwdin_charge_e": 0.07, "back_bonds_an_atom": {"before": 3.7, "kept": 2.3, "broken": 1.3, "new": {"C": 0.3, "Si": 0.3}}, "kept_back_bonds": {"to": "C", "length_Å": [1.876, 1.865], "ICOHP_eV": [-7.27, -7.4], "ICOBI": [0.836, 0.827]}}, {"atoms": "3 Si, bonded to 2 O of the added atoms", "rise_Å": 0.15, "Bader_charge_e": [2.75, 3.09], "change_of_Löwdin_charge_e": 0.3, "back_bonds_an_atom": {"before": 3.0, "kept": 2.0, "broken": 1.0}, "kept_back_bonds": {"to": "C", "length_Å": [1.801, 1.832], "ICOHP_eV": [-8.31, -7.91], "ICOBI": [1.022, 0.871]}}, {"atoms": "1 Si, bonded to 3 O of the added atoms", "rise_Å": 0.44, "Bader_charge_e": [2.76, 3.08], "change_of_Löwdin_charge_e": 0.28, "back_bonds_an_atom": {"before": 3.0, "kept": 2.0, "broken": 1.0}, "kept_back_bonds": {"to": "C", "length_Å": [1.812, 1.949], "ICOHP_eV": [-8.05, -6.41], "ICOBI": [0.959, 0.736]}}, {"atoms": "2 lifted Si, bonded to 3 O of the added atoms", "rise_Å": 1.71, "Bader_charge_e": [2.75, 3.23], "change_of_Löwdin_charge_e": 0.53, "back_bonds_an_atom": {"before": 3.0, "kept": 0.5, "broken": 2.5, "new": {"C": 0.5}}, "kept_back_bonds": {"to": "C", "length_Å": [1.749, 1.86], "ICOHP_eV": [-9.51, -6.5], "ICOBI": [1.243, 0.668]}}], "broken_back_bonds_in_the_cell": 14}, "levels_eV": {"about": "The edges are the highest filled and lowest empty levels on the mesh, from the vacuum over the top face. The whole slab's are often states of its untreated back, so the upper half's take only levels with a third or more of their weight above about the starting slab's middle, and can jump by 1 eV or more as a level crosses that share. They are a thin slab's, which may be surface states, and aren't the bulk's ionisation energy or electron affinity.", "edges": {"r²SCAN+rVV10": {"before": {"whole_slab": [-5.64, -4.63], "upper_half": [-5.64, -4.63]}, "after": {"whole_slab": [-5.6, -4.97], "upper_half": [-5.6, -4.16]}}, "HSE06": {"before": {"whole_slab": [-5.95, -4.39], "upper_half": [-5.95, -4.39]}, "after": {"whole_slab": [-5.96, -4.83], "upper_half": [-5.96, -4.02]}}}, "rise_of_the_vacuum_level_over_the_held_atoms'_potential": {"r²SCAN+rVV10": 0.49, "RPBE": 0.47, "rev-vdW-DF2": 0.47, "HSE06": 0.59}}, "other_structures": {"others_that_r²SCAN+rVV10_relaxed_to_within_0.01_to_0.2_eV_a_cell": 0, "some_with_other_sites_or_bonds (which needn't be the next lowest)": [{"r²SCAN+rVV10_energy_above_this_one_eV_a_cell": 1.31, "added_atoms": "6 O bonded to 2 Si; 1 O bonded to 3 Si; 1 O bonded to 3 Si, with at least one of those over 0.6 Å above it. Broken bonds of the surface's own: 13. New ones: 6."}]}, "structure": {"about": "Relaxed in r²SCAN+rVV10, in Cartesian Å, and without its 64 deepest atoms.", "cell": [[10.652, 0.0, 0.0], [0.0, 10.068, 0.0], [0.0, 0.0, 29.0]], "added": ["O 2.15 5.41 13.91", "O 10.33 6.03 12.76", "O 1.58 7.88 12.61", "O 3.13 2.94 12.56", "O 4.38 5.18 12.54", "O 9.15 3.94 12.22", "O 5.30 3.24 10.99", "O 0.02 2.94 10.85"], "others": ["Si 1.27 6.31 12.82", "Si 2.87 4.56 12.68", "Si 10.39 4.89 11.50", "C 1.69 5.19 11.39", "C 8.81 0.86 11.33", "C 10.01 0.34 11.33", "Si 5.31 5.07 11.21", "Si 9.01 2.68 11.20", "C 6.92 5.80 11.14", "Si 3.70 2.37 11.13", "Si 1.18 8.26 11.04", "C 5.36 8.54 11.03", "Si 6.87 7.56 11.00", "C 3.97 0.62 10.93", "C 0.52 9.99 10.92", "C 5.21 9.96 10.76", "C 6.20 0.59 9.83", "C 8.14 8.22 9.83", "C 9.74 5.58 9.82", "Si 4.34 7.58 9.82", "Si 8.00 0.02 9.82", "Si 9.91 7.46 9.80", "Si 7.94 5.09 9.78", "Si 2.58 4.99 9.77", "C 4.35 5.66 9.75", "C 7.96 3.17 9.75", "C 2.57 8.22 9.74", "C 2.70 3.10 9.70", "Si 6.22 2.50 9.69", "Si 2.79 0.01 9.65", "C 1.02 0.60 9.63", "Si 0.97 2.45 9.59", "C 8.88 0.62 8.24", "Si 10.64 5.01 8.23", "Si 7.12 7.56 8.22", "C 1.75 5.64 8.22", "C 5.31 8.16 8.21", "Si 5.31 5.06 8.20", "Si 8.88 2.51 8.19", "C 7.10 5.67 8.19", "C 5.34 3.15 8.18", "Si 1.77 7.54 8.18", "C 10.65 8.15 8.17", "Si 0.01 10.03 8.17", "Si 5.34 10.04 8.15", "Si 3.58 2.49 8.15", "C 0.02 3.13 8.14", "C 3.60 0.62 8.09"]}, "second_search": {"method": "A random sample of series was searched again, twice as hard and from another seed, with the same DFT.", "lowest_structure_in_r²SCAN+rVV10": "Back bonds broken in the cell: 14. Added atoms that lie beneath a neighbour: 1. Atoms other than H, N, O, S and halogens that lie over 1.2 Å from the starting places that they best match: 3 C (up to 3.3 Å) and 3 Si (up to 5.5 Å; 2 lifted by over 1.5 Å, and at most 1.8). New bonds among the surface's own atoms: 2 C–Si, 6 C–C and 1 Si–Si.", "mean_energy_of 1/2 O₂(g) → O(surface), eV": {"r²SCAN+rVV10": -4.42, "RPBE": -3.86, "rev-vdW-DF2": -4.28}, "rise_of_the_vacuum_level_eV": {"r²SCAN+rVV10": 0.49, "RPBE": 0.47, "rev-vdW-DF2": 0.47}}, "run_times": ["r²SCAN+rVV10 relaxation of the starting surface in our DFT code, with other functionals' single points (112 atoms): 855 s on 16 vCPUs (Intel Xeon).", "r²SCAN+rVV10 relaxations of a gas in our DFT code, with other functionals' single points, 7 runs (1 to 3 atoms): 29 to 800 s each on 8 vCPUs (AMD EPYC).", "relaxations with the treatment undone, on the learned potential PET-MAD-S (1.6): 39 s on 16 vCPUs (AMD EPYC 9755).", "r²SCAN+rVV10 relaxations of the surfaces that products leave behind, in our DFT code, with other functionals' single points, 2 runs (111 to 118 atoms): 4,092 to 7,585 s each on 16 vCPUs (AMD EPYC, Intel Xeon).", "HSE06 single points in our DFT code, from r²SCAN+rVV10's states, 2 runs (112 to 117 atoms): 55 to 122 s each on one H100.", "basin hopping on the learned potentials PET-MAD-XS and PET-MAD-S (1.6), 6 runs (120 atoms): 2,194 to 3,789 s each on 16 vCPUs (AMD EPYC, Intel Xeon).", "random changes to structures, with no calculation, 3 runs: 8 to 10 s each on 4 vCPUs (AMD EPYC).", "relaxations with a learned potential, and not DFT, 6 runs (120 atoms): 1 to 23 s each on one shared H100.", "r²SCAN+rVV10 relaxations of a coverage's candidates in our DFT code, with other functionals' single points, 4 runs (120 atoms): 1,109 to 4,025 s each on 16 vCPUs (AMD EPYC, AMD EPYC 9755, Intel Xeon, Intel Xeon Platinum 8488C)."]}